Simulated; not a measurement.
{"material": "amorphous SiO₂/largely crystalline HfO₂ with an oxide layer of 50% Ho and 50% Lu", "family": "dipole layers between amorphous silica and largely crystalline hafnia", "design": {"dopant": "Lu", "codopant": "Ho", "share": 50}, "added_cations_1e14_per_cm2": {"Ho": 3.63, "Lu": 3.63}, "method": "Learned potentials made this structure. NEP89 quenched the two films, and PET-MAD relaxed them, and then, with every mass set to 25 u, melted the middle of the stack at 5000 K, held it at 3200 K for 4.5 ps, cooled it to 1400 K in 9 ps and then to 100 K, and relaxed it. r²SCAN in our DFT code at 500 eV (PAW, Γ point, dipole correction) then relaxed it for up to 12 steps, towards 0.12 eV/Å. Atoms tagged 0 stayed where the potentials put them, and those tagged 2 moved as one body. The undoped stacks' and crystalline oxides' values were calculated beforehand in our DFT code, with the same PAW files. A threshold shift is the vacuum step of a blank, which is the same stack with a layer of HfO₂, less this stack's. The learned potential is poor for open 4f shells, so it melted Y in place of Ho, and only the DFT relaxation tells the two apart. There Ho is trivalent, with its 4f electrons held in the core, so their levels are left out of the gap.", "check_against_measurements": "This method missed its check: for six elements, differences between mean shifts were 0.32 V off, where 0.25 was allowed and predicting no change gives 0.44. That supports a large change's direction, and not its size. The other quantities are unchecked. No measured shift was compared for Ho. No measured shift was compared for Lu.", "limits": "There is no silicon channel, gate metal or fixed charge, and the layer was put at the interface by hand. The potentials have no explicit long-range electrostatics. PET-MAD's energies favour large dipoles more than r²SCAN's do, so it probably exaggerates differences between layers. The slab's free faces can set its gap. The melt's height is fixed by an assumed volume for each oxide, which the added thickness mostly repeats.", "note": "This is one small glass. Its step scatters from glass to glass by 0.6 to 1.2 V, depending on the layer, so only the mean of many is a prediction. A state's shares are as our DFT code divides it among the atoms, and another division would give other shares.", "caution": "Some of these results are doubtful; see the notes after them.", "zero_of_the_shifts": "The blank only adds HfO₂ to HfO₂, which should shift nothing, yet its vacuum step lies 0.26 ± 0.05 V from that of the stack with no layer, for an unknown cause. So the zero of these shifts is unsure by about that much, and those from the blank were mostly more negative than the measured ones. This layer's mean shift is negative from the blank and positive from the stack with no layer, so the calculation doesn't show which way it moves a threshold.", "threshold_shift_of_all_cells_V": {"mean": -0.219, "standard_error": 0.072, "cells": 128, "mean_from_the_stack_with_no_layer": 0.046}, "r2SCAN": {"vacuum_step_hafnia_less_silica_eV": -0.928, "slab_gap_eV": 3.743, "highest_filled_state_shares": {"Si": 0.01, "O": 0.94, "Hf": 0.03, "Ho": 0.01, "Lu": 0.02}, "lowest_empty_state_shares": {"Si": 0.0, "O": 0.4, "Hf": 0.6, "Ho": 0.0, "Lu": 0.0}, "threshold_shift_V": 0.076, "largest_force_left_eV_per_angstrom": 0.622, "dopants": {"Ho": {"effective_coordination_number": 4.97, "oxygen_bond_angstrom": 2.23, "share_of_its_oxygens_on_Si": 0.37, "share_of_its_oxygens_on_Hf": 0.63}, "Lu": {"effective_coordination_number": 5.27, "oxygen_bond_angstrom": 2.226, "share_of_its_oxygens_on_Si": 0.24, "share_of_its_oxygens_on_Hf": 0.76}}, "Si_O_Si_bridges": 43, "oxygens_on_one_Si": 10, "O_O_bonds": 0}, "structure_from_the_learned_potentials": {"cell_angstrom": [10.5, 10.5, 29.0], "elements": "Si O Si O O O O O O Si O O O O Si Si O Si O Si O O O O Si O Si Si O O Si O O Si Si Si O O O Si O Si O O O Si Si Si Si O O O O O O O O O O O Si Si O O Si O O Si O O O O O O O Hf Hf O O Hf O O O Hf O O Hf O Hf O O Hf O Hf O O Hf Hf O O Hf O O Hf O O O O Hf Hf Hf O O O O O Hf O Hf O O O O O O O O Hf Hf O O O Hf Hf Hf O O O O O O Hf Hf O O Ho O Lu Lu Ho O Lu O O O Ho Ho O O O O Lu O O", "tags": "00010100001101010001111001111001111101100101001000011001000111011110001111212111112121212121211111221211212122221112212222211211122122121222122211111111111111111111", "positions_angstrom": [[9.522, 5.212, 6.364], [1.116, 10.161, 7.575], [8.882, 2.516, 6.358], [1.362, 8.253, 9.558], [2.77, 6.05, 5.532], [9.634, 5.678, 12.514], [8.828, 3.955, 5.58], [6.67, 3.954, 8.93], [2.35, 8.626, 5.65], [1.227, 9.735, 5.985], [0.906, 10.149, 17.325], [2.902, 3.916, 16.28], [7.623, 1.512, 6.09], [3.941, 8.037, 10.142], [9.323, 7.994, 6.304], [3.502, 4.411, 9.056], [2.025, 3.406, 5.269], [4.542, 7.228, 8.815], [2.175, 1.933, 7.32], [2.651, 2.943, 14.892], [7.877, 2.795, 12.833], [0.786, 1.837, 9.503], [2.648, 1.371, 15.512], [5.944, 7.46, 7.996], [6.15, 8.318, 6.616], [2.472, 1.906, 11.446], [6.475, 7.245, 13.503], [10.334, 7.81, 9.361], [2.96, 0.425, 9.335], [8.635, 5.38, 7.732], [1.447, 2.0, 5.863], [8.52, 0.955, 10.648], [6.272, 2.306, 10.913], [5.964, 9.829, 11.767], [9.916, 5.061, 11.065], [1.454, 2.885, 10.609], [1.71, 0.561, 5.142], [4.308, 3.064, 9.418], [4.62, 0.186, 11.457], [3.375, 7.465, 6.1], [9.518, 6.581, 5.522], [7.551, 1.66, 11.781], [7.717, 8.217, 6.196], [4.452, 5.684, 9.347], [3.365, 7.484, 7.726], [2.111, 4.739, 6.246], [2.404, 8.209, 10.826], [8.258, 4.146, 8.707], [6.875, 0.624, 7.257], [3.033, 4.495, 7.541], [9.944, 7.774, 7.81], [6.879, 0.396, 12.654], [0.35, 3.733, 11.437], [5.924, 9.937, 6.709], [8.842, 2.826, 7.955], [9.323, 8.951, 10.027], [4.935, 7.755, 5.645], [0.576, 4.932, 6.744], [10.242, 9.147, 5.616], [10.209, 6.369, 10.105], [8.202, 10.109, 9.74], [5.844, 2.662, 9.375], [5.98, 1.523, 8.249], [6.769, 9.582, 10.352], [3.102, 0.47, 10.962], [8.759, 4.312, 10.215], [0.457, 6.601, 14.828], [1.67, 0.915, 8.472], [10.326, 1.927, 5.986], [8.086, 10.448, 8.102], [2.186, 4.184, 9.947], [2.287, 9.703, 11.515], [8.78, 0.947, 20.226], [6.148, 5.79, 12.93], [1.501, 4.704, 23.853], [0.063, 10.234, 19.189], [8.506, 6.148, 22.323], [1.249, 8.622, 19.625], [1.748, 3.478, 19.225], [10.262, 6.899, 19.547], [0.324, 9.298, 14.42], [1.387, 1.042, 20.166], [6.749, 2.313, 21.847], [7.845, 7.117, 15.977], [1.494, 2.26, 23.791], [5.908, 7.262, 15.078], [3.25, 3.556, 23.43], [1.543, 6.169, 20.236], [6.751, 3.563, 23.434], [3.687, 1.574, 17.943], [5.004, 9.954, 23.85], [3.303, 2.24, 19.743], [10.248, 7.556, 21.832], [3.043, 7.519, 19.619], [10.063, 1.743, 18.202], [9.126, 8.663, 19.389], [10.168, 2.898, 19.78], [3.362, 10.393, 16.796], [6.754, 10.283, 22.037], [8.507, 9.96, 23.848], [6.833, 1.372, 19.563], [3.254, 5.027, 22.038], [0.527, 6.752, 17.679], [7.127, 8.128, 19.566], [10.25, 10.282, 22.026], [5.906, 2.832, 15.262], [3.249, 2.306, 21.842], [1.797, 7.264, 11.956], [5.004, 0.897, 22.328], [10.254, 8.809, 23.416], [1.502, 0.894, 22.315], [10.242, 2.31, 21.836], [4.952, 1.077, 20.3], [7.984, 3.37, 19.535], [8.232, 6.278, 20.122], [8.502, 2.268, 23.799], [5.004, 6.145, 22.326], [6.711, 7.458, 17.74], [3.255, 8.808, 23.42], [6.764, 7.561, 21.841], [3.257, 7.554, 21.837], [3.256, 10.279, 22.029], [4.998, 4.706, 23.858], [8.43, 5.234, 15.79], [3.2, 6.216, 18.039], [1.503, 7.512, 23.786], [10.106, 4.765, 18.974], [1.44, 4.874, 17.742], [0.656, 8.289, 16.047], [8.513, 7.517, 23.798], [6.753, 5.033, 22.044], [3.842, 8.91, 18.439], [8.502, 0.901, 22.321], [1.503, 6.14, 22.319], [6.475, 4.852, 19.583], [4.997, 2.263, 23.804], [4.881, 3.59, 19.448], [5.009, 7.513, 23.796], [8.503, 4.711, 23.855], [10.252, 5.027, 22.034], [5.227, 6.482, 20.124], [6.759, 8.81, 23.426], [10.249, 3.557, 23.426], [1.505, 9.954, 23.841], [8.044, 7.569, 13.895], [0.285, 1.486, 16.025], [6.687, 1.902, 17.634], [8.431, 3.564, 17.197], [6.804, 1.023, 15.64], [10.092, 4.598, 14.438], [3.719, 3.348, 13.779], [4.923, 3.297, 17.112], [0.144, 3.853, 16.592], [6.478, 4.734, 17.651], [1.1, 2.992, 14.392], [5.779, 3.728, 13.255], [4.53, 7.554, 16.776], [6.731, 9.951, 19.167], [9.154, 8.425, 16.482], [5.155, 10.147, 16.125], [5.821, 8.467, 12.609], [0.03, 7.683, 13.085], [2.735, 8.578, 16.023], [8.728, 1.955, 15.713]]}, "structure_after_r2SCAN": {"cell_angstrom": [10.5, 10.5, 29.0], "elements": "Si O Si O O O O O O Si O O O O Si Si O Si O Si O O O O Si O Si Si O O Si O O Si Si Si O O O Si O Si O O O Si Si Si Si O O O O O O O O O O O Si Si O O Si O O Si O O O O O O O Hf Hf O O Hf O O O Hf O O Hf O Hf O O Hf O Hf O O Hf Hf O O Hf O O Hf O O O O Hf Hf Hf O O O O O Hf O Hf O O O O O O O O Hf Hf O O O Hf Hf Hf O O O O O O Hf Hf O O Ho O Lu Lu Ho O Lu O O O Ho Ho O O O O Lu O O", "tags": "00010100001101010001111001111001111101100101001000011001000111011110001111212111112121212121211111221211212122221112212222211211122122121222122211111111111111111111", "positions_angstrom": [[9.522, 5.212, 6.364], [1.116, 10.161, 7.575], [8.882, 2.516, 6.358], [1.393, 8.31, 9.5], [2.77, 6.05, 5.532], [9.771, 5.793, 12.422], [8.828, 3.955, 5.58], [6.67, 3.954, 8.93], [2.35, 8.626, 5.65], [1.227, 9.735, 5.985], [1.423, 10.066, 16.971], [3.474, 3.852, 15.905], [7.623, 1.512, 6.09], [3.986, 8.081, 10.11], [9.323, 7.994, 6.304], [3.499, 4.401, 9.059], [2.025, 3.406, 5.269], [4.542, 7.228, 8.815], [2.175, 1.933, 7.32], [3.168, 2.868, 14.551], [8.091, 2.679, 12.703], [0.783, 1.834, 9.503], [3.192, 1.286, 15.113], [5.944, 7.46, 7.996], [6.15, 8.318, 6.616], [2.463, 1.872, 11.448], [6.804, 7.21, 13.212], [10.389, 7.787, 9.335], [2.967, 0.43, 9.332], [8.635, 5.38, 7.732], [1.447, 2.0, 5.863], [8.635, 0.874, 10.569], [6.381, 2.267, 10.858], [6.001, 9.811, 11.724], [9.974, 5.085, 11.016], [1.463, 2.862, 10.62], [1.71, 0.561, 5.142], [4.325, 3.07, 9.442], [4.659, 0.175, 11.439], [3.375, 7.465, 6.1], [9.518, 6.581, 5.522], [7.671, 1.585, 11.668], [7.717, 8.217, 6.196], [4.425, 5.691, 9.347], [3.365, 7.484, 7.726], [2.111, 4.739, 6.246], [2.447, 8.216, 10.757], [8.258, 4.146, 8.707], [6.875, 0.624, 7.257], [3.033, 4.495, 7.541], [9.944, 7.774, 7.81], [6.983, 0.359, 12.574], [0.387, 3.743, 11.48], [5.924, 9.937, 6.709], [8.842, 2.826, 7.955], [9.338, 8.873, 10.026], [4.935, 7.755, 5.645], [0.576, 4.932, 6.744], [10.242, 9.147, 5.616], [10.323, 6.3, 9.967], [8.237, 10.04, 9.701], [5.852, 2.659, 9.366], [5.98, 1.523, 8.249], [6.786, 9.575, 10.296], [3.133, 0.46, 10.96], [8.806, 4.308, 10.201], [1.028, 6.708, 14.436], [1.67, 0.915, 8.472], [10.326, 1.927, 5.986], [8.086, 10.448, 8.102], [2.178, 4.156, 9.936], [2.32, 9.681, 11.501], [9.485, 0.936, 19.774], [6.649, 5.87, 12.373], [2.189, 4.695, 23.418], [0.684, 10.202, 18.84], [9.194, 6.14, 21.888], [1.899, 8.627, 19.288], [2.444, 3.455, 18.806], [10.927, 6.886, 19.146], [0.621, 9.52, 14.306], [2.059, 1.048, 19.734], [7.437, 2.305, 21.412], [8.287, 6.896, 15.665], [2.183, 2.252, 23.355], [6.289, 6.837, 14.746], [3.938, 3.548, 22.994], [2.233, 6.156, 19.819], [7.439, 3.555, 22.998], [4.363, 1.58, 17.505], [5.692, 9.946, 23.414], [3.982, 2.214, 19.316], [10.936, 7.547, 21.397], [3.695, 7.51, 19.221], [10.729, 1.784, 17.693], [9.773, 8.632, 18.977], [10.866, 2.857, 19.319], [4.03, 10.389, 16.385], [7.442, 10.274, 21.601], [9.195, 9.952, 23.412], [7.498, 1.368, 19.087], [3.942, 5.019, 21.602], [1.3, 6.788, 17.33], [7.75, 8.103, 19.149], [10.939, 10.274, 21.591], [6.403, 2.967, 14.9], [3.937, 2.298, 21.407], [1.835, 7.209, 11.805], [5.692, 0.889, 21.892], [10.942, 8.801, 22.98], [2.19, 0.886, 21.88], [10.931, 2.301, 21.401], [5.638, 1.06, 19.858], [8.663, 3.341, 19.076], [8.892, 6.258, 19.681], [9.19, 2.259, 23.364], [5.692, 6.137, 21.891], [7.194, 7.474, 17.349], [3.944, 8.8, 22.985], [7.452, 7.553, 21.406], [3.946, 7.546, 21.402], [3.944, 10.27, 21.594], [5.686, 4.698, 23.422], [9.001, 5.107, 15.263], [3.902, 6.175, 17.634], [2.192, 7.504, 23.35], [10.814, 4.763, 18.605], [2.109, 4.855, 17.36], [1.231, 8.261, 15.782], [9.202, 7.509, 23.363], [7.441, 5.025, 21.609], [4.435, 8.917, 18.02], [9.19, 0.893, 21.886], [2.191, 6.132, 21.884], [7.184, 4.84, 19.16], [5.685, 2.255, 23.368], [5.575, 3.592, 19.054], [5.697, 7.505, 23.361], [9.191, 4.703, 23.419], [10.941, 5.019, 21.598], [5.916, 6.485, 19.716], [7.447, 8.802, 22.99], [10.938, 3.549, 22.99], [2.193, 9.946, 23.405], [8.319, 7.729, 13.652], [0.792, 1.141, 15.415], [7.29, 1.907, 17.179], [9.107, 3.469, 16.731], [7.322, 1.123, 15.063], [10.822, 4.667, 14.103], [4.184, 3.312, 13.397], [5.54, 3.374, 16.765], [0.729, 4.03, 16.163], [7.198, 4.785, 17.224], [1.613, 2.87, 14.063], [6.181, 3.869, 12.95], [5.051, 7.526, 16.384], [7.429, 9.94, 18.762], [9.702, 8.049, 16.172], [5.776, 10.126, 15.654], [5.92, 8.457, 12.571], [0.12, 7.858, 12.955], [3.297, 8.597, 15.61], [9.296, 1.868, 15.266]]}, "notes_on_the_results": {"known_limit": "Where our DFT code holds a lanthanide's 4f shell in the core, it uses pslibrary's PAW files with an added f projector. That projector was set by agreement with VASP, so a repeat in VASP isn't wholly independent. "}, "run_times": ["melt and quench of 2 cells with the learned potential PET-MAD, 64 runs (164 atoms): 3,390 to 8,119 s each on 4 vCPUs (AMD EPYC).", "r²SCAN relaxation in our DFT code, 128 runs (164 atoms): 139 to 1,400 s each on 16 vCPUs (AMD EPYC, Intel Xeon).", "HSE06 single point in our DFT code, 4 runs (164 atoms): 642 to 1,086 s each on 16 vCPUs (AMD EPYC, Intel Xeon)."]}